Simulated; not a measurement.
{"formula": "C7H8N2OS2", "space_group": "P-1", "property": "relaxed structure and formation energy", "method": {"name": "r²SCAN+rVV10", "program": "dft", "known_error": "On molecular and organic crystals with hydrogen in our tests, none with a Hubbard U, it put 14 formation energies 0.1 eV per atom below their measured enthalpies, and made volumes 5% too small, on average. Its competing phases and elements may have used any of our builds. Put on one zero, their energies agreed within 0.13 meV per atom in nine of ten, but about one magnetic run in fifty ended in another state."}, "notes": ["The hull is built from a list of measured and predicted phases of these elements, in the same method. Most of those were relaxed by a learned potential and then loosely by DFT, which in a few left the potential's cell as it was.", "The formation energy leaves out zero-point energy, which matters with so much hydrogen, and in our tests those of compounds rich in N–H bonds lay 0.06 to 0.19 eV per atom below their measured enthalpies.", "The cohesive energy is relative to free atoms, and not to free molecules.", "An organic compound can lie far above the hull and still keep, since its bonds change only over high barriers.", "The groups are judged by their atoms' distances, and leave out bonds to metals.", "A label such as C1 counts that element's sites, in the structure's order.", "The formation energy is relative to graphite, H₂ molecules, O₂ molecules, N₂ molecules and orthorhombic S₈.", "Our list of phases has no other structure of this formula, so none was compared."], "caution": "Some of these results are doubtful; see the notes after them.", "structure": {"cell": {"a": 3.88, "b": 8.757, "c": 12.716, "alpha": 94.96, "beta": 92.26, "gamma": 98.97}, "sites": [["C", "2i", 0.0375, 0.4713, 0.1465], ["C", "2i", 0.1753, 0.8152, 0.5297], ["C", "2i", 0.2477, 0.1863, 0.1167], ["C", "2i", 0.3008, 0.6802, 0.505], ["C", "2i", 0.3116, 0.8176, 0.3646], ["C", "2i", 0.3498, 0.8792, 0.2654], ["C", "2i", 0.3888, 0.6809, 0.398], ["H", "2i", 0.0523, 0.4479, 0.7945], ["H", "2i", 0.0745, 0.8653, 0.6002], ["H", "2i", 0.1655, 0.5674, 0.9159], ["H", "2i", 0.2732, 0.5274, 0.1128], ["H", "2i", 0.3263, 0.5923, 0.5576], ["H", "2i", 0.4017, 0.9741, 0.0927], ["H", "2i", 0.4543, 0.8069, 0.2041], ["H", "2i", 0.4979, 0.5939, 0.3504], ["O", "2i", 0.1801, 0.8994, 0.4453], ["N", "2i", 0.2669, 0.0126, 0.2475], ["N", "2i", 0.3153, 0.0509, 0.1477], ["S", "2i", 0.1216, 0.3111, 0.2178], ["S", "2i", 0.2867, 0.2245, 0.991]], "relaxed_in": "r²SCAN+rVV10", "before_relaxation": {"source": "a measured one from the Crystallography Open Database", "space_group": "P-1", "cell": {"a": 4.087, "b": 8.87, "c": 12.845, "alpha": 93.97, "beta": 91.86, "gamma": 98.29}, "sites": [["C", "2i", 0.0335, 0.4607, 0.1461], ["C", "2i", 0.1773, 0.8151, 0.5277], ["C", "2i", 0.2463, 0.1803, 0.1148], ["C", "2i", 0.3039, 0.6874, 0.5066], ["C", "2i", 0.3153, 0.8165, 0.365], ["C", "2i", 0.3517, 0.8784, 0.2655], ["C", "2i", 0.3924, 0.6869, 0.4012], ["H", "2i", 0.0448, 0.4657, 0.8062], ["H", "2i", 0.0982, 0.8443, 0.592], ["H", "2i", 0.1311, 0.572, 0.909], ["H", "2i", 0.2341, 0.5063, 0.1169], ["H", "2i", 0.3295, 0.6127, 0.5523], ["H", "2i", 0.3902, 0.9851, 0.1012], ["H", "2i", 0.4423, 0.8228, 0.2125], ["H", "2i", 0.4861, 0.6114, 0.364], ["O", "2i", 0.1794, 0.8976, 0.4419], ["N", "2i", 0.2647, 0.0073, 0.2461], ["N", "2i", 0.3141, 0.0474, 0.1453], ["S", "2i", 0.1131, 0.2986, 0.2146], ["S", "2i", 0.2919, 0.2238, 0.9914]]}}, "values": {"formation_energy_eV_per_atom": -0.032, "energy_above_hull_meV_per_atom": 300, "cohesive_energy_eV_per_atom": 4.59, "band_gap_eV": 1.94, "gap_is_direct": false, "least_direct_gap_eV": 2.26, "density_g_per_cm3": 1.57, "volume_Å3_per_atom": 10.61, "magnetic_order": "none", "covalent_groups_of_non_metals_per_formula_unit": {"C7H8N2OS2": 1}, "dimensions_of_bonding": 0, "is_polar": false, "nearest_neighbours_Å": {"H–N": 1.03, "C–H": 1.08, "C–N": 1.29, "C–O": 1.35, "C–S": 1.67}, "neighbours": {"C1": "3 H at 1.09 Å and 1 S at 1.80 Å", "C2": "1 H at 1.08 Å, 1 O at 1.35 Å and 1 C at 1.36 Å (O–C–C 111°)", "C3": "1 N at 1.34 Å and 2 S at 1.67 and 1.75 Å", "C4 and C7": "1 H at 1.08 Å and 2 C at 1.36 to 1.42 Å (C–C–C 106°)", "C5": "1 O at 1.36 Å and 2 C at 1.38 and 1.42 Å", "C6": "1 H at 1.09 Å, 1 N at 1.29 Å and 1 C at 1.42 Å (N–C–C 123°)", "H1, H2, H3, H4, H5, H7 and H8": "1 C at 1.08 to 1.09 Å", "H6": "1 N at 1.03 Å, facing 1 S at 2.46 Å (N–H···S 162°)", "O": "2 C at 1.35 and 1.36 Å (107° apart)", "N1": "1 C at 1.29 Å and 1 N at 1.35 Å (C–N–N 114°)", "N2": "1 H at 1.03 Å, 1 C at 1.34 Å and 1 N at 1.35 Å (C–N–N 122°)", "S1": "2 C at 1.75 and 1.80 Å (101° apart)", "S2": "1 C at 1.67 Å"}, "lowest_mixture_of_other_formulas": [{"formula": "C", "share_of_atoms": 0.35}, {"formula": "(NH4)2S", "space_group": "Fm-3m", "share_of_atoms": 0.275, "formation_energy_eV_per_atom": -0.377, "structure_is_from": "OQMD"}, {"formula": "(NH4)2S5", "space_group": "P2_1/c", "share_of_atoms": 0.188, "formation_energy_eV_per_atom": -0.3, "structure_is_from": "the Materials Project"}, {"formula": "(NH4)2SO4", "space_group": "Pna2_1", "share_of_atoms": 0.188, "formation_energy_eV_per_atom": -0.92, "structure_is_from": "the Materials Project"}], "energy_above_that_mixture_meV_per_atom": 300}, "measured": ["Measured at 294 K: a = 4.087 Å, b = 8.870 Å, c = 12.845 Å, α = 93.97°, β = 91.86° and γ = 98.29° (Shan et al., Acta Crystallographica E, 2008; COD 2218572). The relaxed volume is 7.6% smaller. In the measured cell, the relaxed fractional coordinates put every atom but H within 0.12 Å of its measured place, and every H within 0.25 Å. A measured place of H is often rough, above all where it was found with X-rays, which hardly see H and put it too near the atom that it is bonded to.", "Measured: volume 11.48 Å³/atom (294 K, diffraction)."], "notes_on_the_results": {"notes": ["DFT reaches this structure both by itself and after a learned potential has taken the relaxation's first steps. No distortion of lower symmetry was looked for, except any that an order of spins or orbitals brings, so the crystal may be unstable against one.", "Its volume ends 8% smaller than in the measured structure from which it began. The calculation leaves out thermal and zero-point expansion.", "The strongest bonds, judged by their lengths, form separate C₇H₈ON₂S₂ groups, and the shortest contact between those is H–H at 2.26 Å. Between atoms other than H it is O–O at 2.74 Å.", "No moments survive from a start with parallel spins.", "The band gap is indirect, from a point near k = (0, 0.26, −0.44) to the zone-boundary point k = (−0.5, 0.5, 0.5). The least direct gap lies at the zone-boundary point k = (0, 0.5, 0). Here k is in the reciprocal axes of the conventional cell.", "In our tests on crystals of molecules, so narrow a gap in r²SCAN+rVV10 was typically 25 to 40% narrower than HSE06's, which may itself be too narrow."]}, "run_times": {"relaxation_and_ground_state": ["The learned potential PET-MAD, first guess at the structure, which DFT may not use (40 atoms): 18 s on 4 vCPUs (Intel Xeon).", "r²SCAN+rVV10 single point, 2 runs (40 atoms, 24 k-points, spin-polarised): 12 s each on 16 vCPUs (AMD EPYC).", "r²SCAN+rVV10 relaxation, 5 runs (40 atoms): from 10 s (24 k-points, 2 steps) to 28 s (24 k-points, 16 steps) on 16 vCPUs (AMD EPYC), summing to 77 s.", "r²SCAN+rVV10 single point with band energies, 2 runs (40 atoms, 24 k-points): 13 s (bands at 44 k-points) and 18 s (bands at 110 k-points) on 16 vCPUs (AMD EPYC).", "Together these used 36 vCPU-minutes."]}}